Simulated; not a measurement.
{"formula": "TlCaMnBr5", "space_group": "C2/c", "property": "Bader charges", "method": {"name": "r²SCAN+U+rVV10 (U = 1.7 eV on Mn), with Bader's analysis of the density", "program": "our DFT code", "known_error": "In our tests on over 100 crystals, our DFT code's and VASP's mean charges of an element differed by 0.01 e in the median, and by about 0.3 e at most, in perchlorates, where our DFT code's match a calculation with all the electrons."}, "notes": ["A Bader charge is not an oxidation state: in a salt it's usually smaller, and in an alloy it also counts how the atoms share the space.", "Our own script averages the atoms' charges, and gives any maximum of the density on a bond between two like atoms of a non-metal or metalloid to those atoms.", "The values leave out spin–orbit coupling.", "The remaining notes are on the crystal's structure and ground state.", "In our tests on five chlorides and bromides, the gap in r²SCAN with a U was up to 1.5 eV too narrow.", "With spin–orbit coupling a gap in r²SCAN+U+rVV10 is usually too narrow, so it needn't be nearer the real one than the gap without.", "r²SCAN+U+rVV10 can choose the wrong magnetic order, or give one to a crystal that really has none."], "caution": "The crystal's structure or ground state is in some doubt; see the notes after the results.", "values": {"mean_charges_e": {"Tl": 0.73, "Ca": 1.57, "Mn": 1.32, "Br": -0.72}, "mean_basin_volumes_Å3": {"Tl": 33.8, "Ca": 13.8, "Mn": 15.2, "Br": 41.2}}, "structure": {"cell": {"a": 9.25, "b": 12.476, "c": 10.085, "beta": 111.96}, "sites": [["Tl", "4e", 0, 0.3495, 0.25], ["Ca", "4a", 0, 0, 0], ["Mn", "4e", 0, 0.68, 0.25], ["Br", "4e", 0, 0.0936, 0.25], ["Br", "8f", 0.1282, 0.2079, 0.6187], ["Br", "8f", 0.1804, 0.4324, 0.9531]], "relaxed_in": "r²SCAN+U+rVV10 (U = 1.7 eV on Mn)", "starting_structure": "a calculated one from the Alexandria database"}, "ground_state": {"method": "r²SCAN+U+rVV10", "program": "our DFT code", "energy_above_hull_meV_per_atom": 64, "magnetic_order": "antiferromagnetic", "kind_of_order_is_decided_in_this_method": false}, "notes_on_the_results": {"notes": ["The remaining notes are on the crystal's structure and ground state.", "The magnetic order is undecided, since the lowest states are too close to rank with confidence.", "The gap depends on the order: in r²SCAN+U+rVV10 and on the same k-points, another state, with a net moment of 5.0 μB per formula unit, has a gap that is 0.08 eV narrower."]}, "run_times": {"this_property": ["Our DFT code, r²SCAN+U+rVV10 single point with Bader charges (16 atoms, 84 k-points, spin-polarised): 87 s on 16 vCPUs (Intel Xeon)."]}}